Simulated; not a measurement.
{"formula": "MgSbO2Br", "space_group": "P2_1/m", "property": "Mössbauer parameters", "of": {"nucleus": "121Sb"}, "method": {"name": "r²SCAN+rVV10", "program": "dft", "known_error": "In our tests its isomer shifts missed 16 measured ones by 0.5 mm/s on average, and its quadrupole couplings missed 83 measured ones of various elements, three of them Sb's, by 10% in the median."}, "notes": ["The parameters are for atoms at rest. Velocities are for the γ ray of 37.13 keV. The coupling is eQVzz, for the ground level's tabulated quadrupole moment Q of −543 mb (Stone, IAEA, INDC(NDS)-0833, 2021).", "The isomer shift is against InSb, from the density at the nucleus by a straight line that is fitted to the measured shifts of 16 sites. In our tests that line put InSb itself at +0.47 mm/s, and not at zero. How well it ranks similar crystals hasn't been tested.", "Spin–orbit coupling is left out, which can move the gradients at and beside Sb. In our tests it moved some heavy elements' by next to nothing, and Bi's in Bi₂Se₃ by over half.", "The remaining notes are on the crystal's structure and ground state.", "The gap in r²SCAN+rVV10 is typically 20 to 30% too narrow, by our tests."], "structure": {"cell": {"a": 6.109, "b": 3.935, "c": 7.33, "beta": 98.92}, "sites": [["Mg", "2e", 0.1154, 0.25, 0.3901], ["Sb", "2e", 0.1834, 0.25, 0.896], ["O", "2e", 0.0009, 0.25, 0.6406], ["O", "2e", 0.9694, 0.25, 0.1043], ["Br", "2e", 0.5141, 0.25, 0.3081]], "relaxed_in": "r²SCAN+rVV10", "starting_structure": "a calculated one from the Alexandria database"}, "values": {"sites": {"Sb": {"isomer_shift_mm_per_s": -5.88, "quadrupole_coupling_mm_per_s": 12.7, "Vzz_1e21_V_per_m2": -29.0, "asymmetry": 0.21, "Vzz_axis": "at 35° to its shortest bond (to O)"}}}, "ground_state": {"method": "r²SCAN+rVV10", "program": "dft", "energy_above_hull_meV_per_atom": 34, "magnetic_order": "none"}, "notes_on_the_results": {"notes": ["By Löwdin's projections, Sb's valence shell holds 1.77 s and 1.90 p electrons, of which the p orbital along the axis of Vzz holds 0.78 electrons, and the two across it 0.56 each on average. These counts move charge from anions to cations, so they compare only between sites with like neighbours, and to about 0.03 electron. In our tests such counts followed large changes of a gradient, but not always those of about 10%. In a few test crystals an s electron was worth about −19 mm/s of shift, and a p electron +1."]}, "run_times": {"this_property": ["r²SCAN+rVV10 single point with electric field gradients (10 atoms, 210 k-points): 17 s on 4 vCPUs (Intel Xeon).", "r²SCAN+rVV10 single point (10 atoms, 210 k-points): 34 s on 4 vCPUs (Intel Xeon).", "Together these used 3.4 vCPU-minutes."]}}